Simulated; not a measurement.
{"material": "amorphous Sn₄₉In₃₄Mg₁₇ oxide", "nominal_atomic_percent": {"In": 12.78, "Mg": 6.39, "O": 62.41, "Sn": 18.42}, "how_its_cells_were_made": "The learned potential PET-MAD-S 1.6 cooled 6 melts of about 97 atoms (starting temperature 3500 to 3800 K) at 77 to 240 K/ps, with its pressure corrected to DFT's, to 45% of their starting temperature, and then to 300 K in a few ps. VASP, in r²SCAN+rVV10 without spin, then relaxed each glass's atoms and volume at 0 K. Springs kept the hot anions from pairing. So fast a quench leaves more disorder than a real glass has, and the composition may really crystallise or unmix.", "cell": "Number 3 of 6. One cell's values scatter about the glass's.", "atoms_in_the_cell": {"In": 14, "Mg": 7, "O": 64, "Sn": 18}, "structure": {"method": "A learned potential's quench, last relaxed in r²SCAN+rVV10 by our DFT code.", "cubic_cell_side_angstrom": 10.916, "positions_angstrom": {"In": [[10.9, 7.36, 3.06], [6.97, 7.99, 6.64], [8.56, 9.94, 3.83], [1.98, 5.6, 7.71], [8.28, 7.6, 0.85], [1.54, 2.97, 4.86], [1.0, 2.57, 9.83], [3.83, 0.36, 10.23], [6.64, 2.02, 1.88], [6.81, 5.4, 3.44], [3.64, 4.36, 10.28], [5.59, 8.43, 3.73], [1.22, 9.74, 10.0], [9.72, 0.74, 1.35]], "Mg": [[8.85, 2.9, 9.76], [6.98, 1.27, 6.74], [6.22, 2.12, 9.7], [4.24, 0.16, 4.3], [4.94, 5.74, 5.95], [3.07, 9.0, 1.66], [8.66, 2.92, 4.16]], "O": [[9.99, 10.04, 5.6], [2.23, 5.19, 0.76], [4.55, 1.89, 2.85], [7.67, 5.69, 1.57], [6.75, 3.26, 3.55], [5.92, 4.02, 6.17], [5.52, 4.14, 9.36], [10.67, 3.62, 4.02], [2.29, 3.51, 2.91], [3.38, 6.22, 9.23], [2.51, 3.52, 8.51], [2.03, 0.8, 9.03], [5.67, 0.82, 0.28], [6.19, 6.91, 10.4], [10.33, 2.13, 8.49], [10.36, 7.2, 5.15], [4.7, 10.0, 2.59], [10.38, 3.54, 10.87], [2.5, 10.78, 0.87], [6.23, 6.81, 4.86], [7.04, 9.38, 5.07], [0.92, 4.54, 6.24], [3.07, 2.43, 0.08], [9.01, 5.07, 7.1], [7.12, 3.15, 0.23], [10.37, 10.13, 0.04], [4.0, 9.05, 5.04], [3.77, 7.31, 2.86], [7.45, 2.61, 8.22], [5.62, 1.16, 5.34], [1.62, 8.08, 0.45], [4.56, 9.19, 10.83], [6.11, 6.3, 7.55], [3.25, 0.23, 6.38], [0.7, 1.24, 5.88], [3.23, 6.76, 6.31], [9.28, 8.4, 2.53], [8.15, 5.02, 9.5], [3.36, 2.96, 5.87], [2.34, 0.81, 3.79], [5.25, 8.8, 7.75], [8.22, 10.88, 7.73], [0.69, 1.9, 1.48], [1.63, 6.09, 3.74], [8.78, 7.87, 7.69], [0.54, 5.22, 9.35], [10.27, 0.09, 3.26], [10.65, 5.71, 1.74], [8.53, 1.09, 10.5], [2.85, 8.96, 8.84], [0.4, 7.07, 7.79], [8.62, 1.73, 5.67], [7.59, 9.27, 10.56], [8.59, 4.95, 4.34], [8.98, 2.53, 2.25], [4.81, 4.8, 1.19], [7.55, 0.09, 2.22], [4.55, 4.86, 4.06], [1.49, 8.92, 3.36], [10.68, 9.98, 8.28], [6.66, 8.25, 2.0], [4.81, 1.28, 8.57], [9.87, 7.21, 10.4], [1.54, 9.02, 5.98]], "Sn": [[4.7, 7.73, 9.4], [10.16, 5.21, 5.43], [6.97, 4.5, 7.8], [10.61, 3.66, 1.94], [5.07, 2.93, 4.65], [10.53, 8.54, 6.79], [6.55, 5.04, 0.05], [9.64, 6.17, 8.68], [2.67, 1.69, 1.95], [0.76, 6.34, 0.08], [6.16, 9.93, 1.05], [0.85, 10.59, 4.51], [9.91, 0.95, 6.95], [3.19, 1.82, 7.55], [2.58, 7.64, 4.58], [3.28, 5.28, 2.52], [8.92, 10.33, 9.52], [3.41, 9.3, 6.98]]}}, "density": {"method": "The volume that VASP's r²SCAN+rVV10 gave after the learned potential's quench.", "known_error": "It was 4% from the measured density (root mean square) in 45 oxide glasses and dense films.", "g_per_cm3": 6.3}, "thermal_conductivity": {"method": "Calculated by the harmonic theory of Allen and Feldman, in r²SCAN+rVV10 without spin, by our plane-wave PAW DFT code. That relaxed the cell's atoms again at its volume, to 0.003 eV/Å, and found its force constants by perturbation theory, at 500 eV and Γ. They were interpolated to 4×4×4 wavevectors, with the long-ranged forces of the Born charges. A mode's diffusivity sums its couplings to the others by the heat flux, and we gave that sum's delta function a Gaussian's standard deviation of 1.1 meV, which is four spacings of the lower half of the modes. The modes have Bose–Einstein statistics, and the structure is frozen at every temperature. Anharmonicity, the long free paths of sound waves, any electrons' heat and a film's interfaces are left out.", "known_error": "It usually reads low, and it failed its check on films. For about 55 bulk oxide glasses at room temperature, it gave a median 0.8 of the measured value, and 0.65 to 1.1 for eight in ten. About a quarter of those were measured as diffusivities, which we multiplied by our own heat capacities. For 19 oxide and nitride films the median was 0.8 too, but that range was 0.5 to 1.6, and it predicted the changes between one laboratory's films no better than assuming none. In–Zn and In–Ga–Zn oxides read 0.45 to 0.75, and no oxide of Hf or Zr could be checked. Other temperatures are nearly unchecked, and the cold values can be much lower still, as Si₃N₄'s was at 100 K.", "at_300_k_w_per_m_k": 0.81, "along_x_y_and_z_at_300_k_w_per_m_k": [0.797, 0.77, 0.863], "by_temperature_w_per_m_k": {"100 K": 0.43, "150 K": 0.579, "200 K": 0.684, "250 K": 0.758, "300 K": 0.81, "400 K": 0.874, "500 K": 0.908, "600 K": 0.928}}, "dielectric_response": {"method": "Perturbation theory in r²SCAN+rVV10 by our DFT code, on a shifted 2×2×2 mesh, with the ions' part from the harmonic modes at Γ. One soft mode can dominate that part in a cell.", "known_error": "These weren't themselves checked against measurements. In 356 oxide cells both constants were a median 2% above those of a method in VASP, whose static constant erred by about 25% against measured oxides. That one was 1.6 to 1.8 times too high for five of nine films with much La or Zr, and only 0.4 to 0.6 of the four highest measured constants, those of Nb₂O₅, SrTa₂O₆, LaLuO₃ and a bismuth borate.", "electronic_dielectric_constant": 4.17, "static_dielectric_constant": 14.5, "mean_born_charges_e": {"In": 3.33, "Mg": 2.13, "O": -2.08, "Sn": 3.97}}, "notes_on_the_results": {"remarks": ["1 of the 6 melts showed Bragg peaks at first, and ended amorphous only when cooled again, faster."]}, "run_times": ["r²SCAN+rVV10 relaxation, perturbation theory with a field and Allen–Feldman sums in our DFT code (103 atoms): 615 s on 16 vCPUs (AMD EPYC)."]}